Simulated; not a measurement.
{"formula": "SrNiCo2F8", "space_group": "P2/m", "property": "refractive index and optical absorption", "method": {"name": "r²SCAN+U by independent particles, moved to HSE06's gap, without excitons, local fields, phonons or spin–orbit coupling", "program": "dft", "known_error": "We have no test on magnets, and in our tests on 54 other crystals with direct gaps over 1.2 eV, it missed the refractive index measured below the gap by 3% on average."}, "notes": ["In a magnet one shift for all transitions is crude, and those within an ion's own shell, which colour many such crystals, are missing.", "The onsets share the error of HSE06's gap. In our tests on 44 magnetic insulators of 3d metals, HSE06 missed the measured gap, mostly an edge of absorption, by 0.7 eV on average, and was usually too wide.", "The remaining notes are on the crystal's structure and ground state.", "In our tests on five chlorides and bromides, the gap in r²SCAN with a U was up to 1.5 eV too narrow. We have tested no fluoride, whose gap may be several eV too narrow.", "r²SCAN+U can choose the wrong magnetic order, or give one to a crystal that really has none."], "caution": "Some of these results are doubtful; see the notes after them.", "structure": {"cell": {"a": 4.815, "b": 6.652, "c": 4.904, "beta": 91.54}, "sites": [["Sr", "1a", 0, 0, 0], ["Ni", "1b", 0, 0.5, 0], ["Co", "2l", 0.5, 0.265, 0.5], ["F", "2m", 0.3735, 0, 0.7046], ["F", "2n", 0.3181, 0.5, 0.7177], ["F", "4o", 0.1829, 0.2856, 0.229]], "relaxed_in": "r²SCAN+U (U = 2.4 eV on Ni and 2.3 eV on Co)", "starting_structure": "a calculated one from the Alexandria database"}, "values": {"refractive_index_at_long_wavelengths": 1.52, "electronic_permittivity": 2.3, "refractive_index_at_589_nm": 1.53, "refractive_index_at_589_nm_by_polarisation": {"at 20° from a": 1.51, "at 21° from c": 1.53, "along b": 1.54}, "birefringence_at_long_wavelengths": 0.028, "birefringence_at_589_nm": 0.029, "abbe_number": 68, "onset_of_direct_absorption_at_1_per_μm_eV": 5.62, "onset_above_band_gap_eV": 0.47, "onset_of_direct_absorption_at_10_per_μm_eV": 6.49, "direct_absorption_at_589_nm_per_μm": 0, "efficiency_of_an_ideal_solar_cell_0.5_μm_thick_by_direct_absorption_percent": 0.0}, "ground_state": {"method": "r²SCAN+U", "program": "dft", "energy_above_hull_meV_per_atom": 75, "magnetic_order": "antiferromagnetic"}, "notes_on_the_results": {"notes": ["Every transition is moved up by 1.16 eV, which makes the least direct gap 5.16 eV, as in HSE06. That is also its band gap.", "The transition across r²SCAN+U's least direct gap is forbidden or nearly so: its Kane energy 2|p|²/m is under 0.01 eV. No transition at that point up to 3.0 eV higher has a mean Kane energy of 1 eV.", "Direct absorption that is under 1 per μm, but can still matter in a thick piece, begins at the least direct gap of 5.16 eV.", "Some polarisation reaches 1 per μm at 5.28 eV, but from 5.70 to 5.93 eV none does, and only at 6.26 eV do they all. The first polarisation lies along b and the last at 37° from a, 90° apart. In between, the strongest absorption falls back to 0.08 per μm, at 5.43 eV.", "Up to 12 eV, the mean ε₂, smoothed by 0.1 eV, has peaks of 0.52 at 6.6 eV, 0.95 at 7.9 eV and 1.6 at 10.2 eV.", "A weaker band lies below the main absorption, and the onset at 1 per μm may be either's."]}, "run_times": {"this_property": ["HSE06 single point with band energies (24 atoms, 16 k-points, bands at 5 k-points, spin-polarised): 51 s on 16 vCPUs (AMD EPYC).", "r²SCAN+U single point with independent-particle optics (24 atoms, 120 k-points, 227 bands, k·p interpolation between the k-points, spin-polarised): 2.3 min on 16 vCPUs (AMD EPYC).", "r²SCAN+U single point with independent-particle optics (24 atoms, 120 k-points, 1 k-point for the optics, 81 empty bands, spin-polarised): 82 s on 16 vCPUs (AMD EPYC).", "Together these used 72 vCPU-minutes."]}}